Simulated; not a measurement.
{"formula": "TiNi3", "space_group": "P6_3/mmc", "property": "relaxed structure and ground state", "method": {"name": "rev-vdW-DF2", "program": "VASP 6.6.1", "in_general": "The crystal is relaxed with density functional theory in VASP, a plane-wave PAW code, using rev-vdW-DF2, a nonlocal van der Waals functional, with spin. DFT starts from a learned potential's guess (PET-MAD or PET-OMat) where that lies near the starting structure, and from the starting structure too where the guess goes far. A few collinear magnetic orders are tried wherever a moment survives, and the relaxation keeps the starting symmetry unless such an order lowers it. All this is at 0 K, for perfectly ordered crystals, without zero-point energy, spin–orbit coupling or a Hubbard U. VASP gives the energies, forces and stresses, and our own optimiser moves the atoms and the cell, with the stress corrected for the finite cutoff."}, "values": {"volume_Å3_per_atom": 11.53, "density_g_per_cm3": 8.07, "formation_energy_eV_per_atom": -0.512, "band_gap_eV": 0.0, "magnetic_order": "none"}, "structure": {"cell": {"a": 5.072, "c": 8.277}, "sites": [["Ti", "2a", 0, 0, 0], ["Ti", "2c", "1/3", "2/3", 0.25], ["Ni", "6g", 0.5, 0, 0], ["Ni", "6h", 0.8283, 0.6566, 0.25]], "relaxed_in": "rev-vdW-DF2", "starting_structure": "a measured one from the Crystallography Open Database", "before_relaxation": {"space_group": "P6_3/mmc", "cell": {"a": 5.096, "c": 8.304}, "sites": [["Ti", "2a", 0, 0, 0], ["Ti", "2c", "1/3", "2/3", 0.25], ["Ni", "6g", 0.5, 0, 0], ["Ni", "6h", 0.8334, 0.6668, 0.25]]}}, "measured": ["Measured at an unlisted temperature: a = 5.096 Å and c = 8.304 Å (Zeitschrift für Kristallographie 101, 78, 1939; COD 1010452). Cells that old were often given in kX units, and so may be 0.2% too short. The relaxed volume is 1.3% smaller. In the measured cell, the relaxed fractional coordinates put every atom within 0.05 Å of its measured place."], "notes_on_the_results": {"notes": ["Relaxed TiNi₃: space group P6_3/mmc, 16 atoms in the primitive cell, 11.53 Å³ per atom, 8.07 g/cm³", "Neighbours: Ti1 has 12 Ni (6 at 2.54 and 6 at 2.56 Å) [cuboctahedron]. Ti2 has 12 Ni (6 at 2.53 and 6 at 2.54 Å) [anticuboctahedron]. Ni1 has 8 Ni (4 at 2.52 and 4 at 2.54 Å) and 4 Ti (2 at 2.53 and 2 at 2.54 Å) [cuboctahedron]. Ni2 has 8 Ni (2 at 2.46, 4 at 2.52 and 2 at 2.61 Å) and 4 Ti (2 at 2.54 and 2 at 2.56 Å) [anticuboctahedron]. The shortest Ti–Ti distance is 3.59 Å.", "Formation energy: −0.512 eV per atom, from ω-Ti (space group P6/mmm; rev-vdW-DF2 puts this form 11 meV per atom lower than hcp Ti) and ferromagnetic fcc Ni (space group Fm-3m).", "Magnetism: no moments. No lower state came from starting with parallel spins.", "Band gap (rev-vdW-DF2): none, as the valence and conduction bands overlap, by at least 0.63 eV. The density of states at the Fermi level, averaged over about 0.1 eV, is 0.20 per eV per atom."]}, "run_times": {"this_calculation": ["VASP, rev-vdW-DF2 single point, 5 runs (16 atoms): from 2.6 min (196 k-points, light settings) to 6.5 min (196 k-points, spin-polarised, light settings) on 32 vCPUs, summing to 20 min.", "The learned potential PET-OMat, finite-difference Hessian to precondition DFT's relaxation (16 atoms): 12 s on 4 vCPUs (Intel Xeon).", "VASP, rev-vdW-DF2 relaxation (16 atoms, 144 k-points, 5 steps): 15 min on 32 vCPUs (AMD EPYC).", "VASP, rev-vdW-DF2 single point with band energies (16 atoms, 320 k-points, bands at 308 k-points): 29 min on 32 vCPUs (AMD EPYC).", "Together these used 34 vCPU-hours."]}}